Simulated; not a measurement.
{"formula": "ZnNiTe3O8", "space_group": "C2", "property": "effective masses", "method": {"name": "r²SCAN+U without spin–orbit coupling or phonons, as the bare bands' conductivity masses, averaged over each edge's carriers at 300 K", "program": "The DFT code and BoltzTraP2 26.3.1"}, "notes": ["A carrier's mass is the harmonic mean over directions.", "The distance to the next band is the least at one k-point, among the states within 0.1 eV of the edge.", "Spin–orbit coupling on its heavy atoms can change the masses markedly.", "The moments are held in their order, which a real crystal may have lost at 300 K. Another order, even of nearly the same energy, can halve or double a heavy mass.", "Values are capped at 50 mₑ. A heavier mass is only rough, and the interpolation's noise can make it far too light.", "These masses can depend strongly on the U, and with the same U two codes differed by a quarter in one of our tests. Real carriers in such a crystal may hop as small polarons, which are left out.", "The remaining notes are on the crystal's structure and ground state.", "In our tests on oxides of divalent Mn or Ni, the gap in r²SCAN with a U was mostly too narrow, by up to 1.8 eV.", "r²SCAN+U can choose the wrong magnetic order, or give one to a crystal that really has none."], "caution": "Some of these results are doubtful; see the notes after them.", "structure": {"cell": {"a": 12.536, "b": 5.213, "c": 11.646, "beta": 98.86}, "sites": [["Zn", "4c", 0.2302, 0, 0.0969], ["Ni", "4c", 0.2341, 0.6104, 0.6046], ["Te", "2a", 0, 0.6465, 0], ["Te", "2b", 0, 0.9682, 0.5], ["Te", "4c", 0.1351, 0.9908, 0.8012], ["Te", "4c", 0.137, 0.61, 0.3101], ["O", "4c", 0.0808, 0.8732, 0.1047], ["O", "4c", 0.0812, 0.7394, 0.6033], ["O", "4c", 0.1138, 0.6736, 0.8863], ["O", "4c", 0.1135, 0.9371, 0.3851], ["O", "4c", 0.1982, 0.4407, 0.4475], ["O", "4c", 0.2011, 0.1597, 0.9375], ["O", "4c", 0.2318, 0.2796, 0.714], ["O", "4c", 0.2372, 0.3028, 0.226]], "relaxed_in": "r²SCAN+U (U = 2.4 eV on Ni)", "starting_structure": "a calculated one from the Materials Project"}, "values": {"electron_mass_mₑ": 3.1, "electron_masses_by_direction_mₑ": {"at 14° from a": 2.0, "along b": 2.8, "at 14° from the normal to the ab plane": 8.0}, "electron_density_of_states_mass_mₑ": 3.9, "effective_density_of_conduction_states_at_300_K_per_cm3": 1.9e+20, "distance_to_the_next_conduction_band_of_its_spin_eV": 0.03, "hole_mass_mₑ": 10, "hole_masses_by_direction_mₑ": {"along b": 3.8, "at 20° from the normal to the bc plane": 41, "at 20° from c": "over 50"}, "hole_density_of_states_mass_mₑ": 7.3, "effective_density_of_valence_states_at_300_K_per_cm3": 5e+20, "distance_to_the_next_valence_band_of_its_spin_eV": 0.03}, "ground_state": {"method": "r²SCAN+U", "program": "dft", "energy_above_hull_meV_per_atom": 1, "magnetic_order": "antiferromagnetic"}, "notes_on_the_results": {"notes": ["Holes: 3.83 mₑ along b, 41.1 at 20° from the normal to the bc plane and 67 at 20° from c, with a harmonic mean of 10.0. Their density-of-states mass, with all bands and valleys, is 7.34 mₑ. At the edge's own wavevector, the next band of its spin lies 0.13 eV lower. Among the states within 0.1 eV of the edge, that vertical distance falls to about 0.03 eV.", "The magnetic cell is twice as large as the crystal's primitive cell. That folds the bands, so the next band can be the same one, brought from another wavevector."], "on_the_method": {"known_error": "We have no test on magnets or on bands as narrow as its electrons' and holes', whose masses depend strongly on the functional and the U, and whose real carriers often hop as small polarons."}}, "run_times": {"this_property": ["r²SCAN+U single point with band energies, 9 runs (52 atoms, 49 k-points, spin-polarised): from 35 s (bands at 1 k-point) to 14 min (bands at 160 k-points) on 16 vCPUs, summing to 65 min.", "BoltzTraP2, band interpolation and Boltzmann transport (52 atoms, 30 bands, 439 irreducible k-points): 8 s on 4 vCPUs (AMD EPYC).", "Together these used 17 vCPU-hours."]}}